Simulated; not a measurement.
{"formula": "NaPb2LaS4", "space_group": "I4/mmm", "property": "electric field gradients and quadrupole couplings", "method": {"name": "r²SCAN+rVV10", "program": "dft", "known_error": "In our tests on 74 crystals, 83 quadrupole couplings of various elements lay typically 10% from the measured ones, and within 25% four times in five, though small ones can be far off."}, "notes": ["The gradients are for atoms at rest. Vzz is the tensor's principal value of largest size. A coupling is the size of eQVzz/h, for the isotope's tabulated quadrupole moment Q (Stone, IAEA, INDC(NDS)-0833, 2021). A site's number counts its element's sites in the structure's order.", "Spin–orbit coupling is left out, which can move the gradients at and beside Pb. In our tests it moved some heavy elements' by next to nothing, and Bi's in Bi₂Se₃ by over half.", "We haven't compared a gradient at Pb with measurement, so the known error doesn't cover it.", "The remaining notes are on the crystal's structure and ground state.", "Without spin–orbit coupling, the gap in r²SCAN+rVV10 of a compound of Pb, Bi or Po can be far wider than the real one, as it is in PbTe and Bi₂Te₃.", "With spin–orbit coupling a gap in r²SCAN+rVV10 is usually too narrow, so it needn't be nearer the real one than the gap without."], "values": {"sites": {"Na": {"Vzz_1e21_V_per_m2": 0.46, "asymmetry": 0.0, "Vzz_axis": "along c (towards a neighbouring S)", "isotope": "23Na", "quadrupole_coupling_size_MHz": 1.17, "highest_NQR_line_MHz": 0.583}, "Pb": {"Vzz_1e21_V_per_m2": 1.45, "asymmetry": 0.0}, "La": {"Vzz_1e21_V_per_m2": -3.5, "asymmetry": 0.0, "isotope": "139La", "quadrupole_coupling_size_MHz": 17.4, "highest_NQR_line_MHz": 3.73}, "S1": {"Vzz_1e21_V_per_m2": 6.1, "asymmetry": 0.01, "isotope": "33S", "quadrupole_coupling_size_MHz": 10.2, "highest_NQR_line_MHz": 5.12}, "S2": {"Vzz_1e21_V_per_m2": -6.27, "asymmetry": 0.0, "isotope": "33S", "quadrupole_coupling_size_MHz": 10.5, "highest_NQR_line_MHz": 5.26}}}, "structure": {"cell": {"a": 5.87, "c": 11.856}, "sites": [["Na", "2a", 0, 0, 0], ["Pb", "4d", 0, 0.5, 0.25], ["La", "2b", 0, 0, 0.5], ["S", "4c", 0, 0.5, 0], ["S", "4e", 0, 0, 0.2567]], "relaxed_in": "r²SCAN+rVV10", "starting_structure": "a calculated one from the Alexandria database"}, "ground_state": {"method": "r²SCAN+rVV10", "program": "dft", "energy_above_hull_meV_per_atom": 0, "magnetic_order": "none"}, "run_times": {"this_property": ["r²SCAN+rVV10 single point with electric field gradients (8 atoms, 200 k-points): 18 s on 4 vCPUs (Intel Xeon)."]}}